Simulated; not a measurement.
{"formula": "YZnSn2", "space_group": "P4/mmm", "property": "orbital make-up of the electronic states", "method": {"name": "r²SCAN, with Löwdin's projections of the states", "program": "our DFT code", "known_error": "In our tests on 61 crystals, our DFT code and VASP agreed within 0.05 eV on a centre and 1 point on a share nine times in ten, but another choice of orbitals often changes a share by 10 to 60% of itself, and typically moves a centre by 0.1 eV, or by 0.3 for an early metal's d and 0.7 for a metal's p."}, "notes": ["Our DFT code projects the states on free atoms' orbitals, made orthogonal by Löwdin's method, and our own script averages over energy, so counts and shares are approximate.", "A shell's centre is the mean energy of the middle 80% of its filled states, over all its element's atoms, and its marks are the means around their 10% and 90% points. Its count includes its share of the bonds, so a formally empty shell has one too.", "In our tests against measurement (in arXiv:1505.05245 and arXiv:2007.11150), r²SCAN put the d states of Zn and Cd 1.6 to 3.2 eV too high.", "Energies are from the Fermi level, and states are counted down to −17 eV. A shell may have gaps between its marks, so its centre is a mean and needn't be a level. Weight in a distant band can pull a mark far out, and the centre too.", "Densities of states are of both spins, and are converged to about 5%, except beside narrow peaks and in dips. Those at the Fermi level are averaged over about 0.1 eV, so beside a steep edge they take in its tail.", "The rest of the states lies in shells that aren't named, such as most elements' outer s, or in no orbital, as between the atoms. Most metals' empty p shells aren't projected on, so their neighbours' counts and shares take in part of that weight.", "The d shell of Y is wide enough to take in part of the neighbours' states, so its weight in the filled states and at the Fermi level can be too high.", "These states are calculated without spin–orbit coupling, which would split Sn 5p.", "The remaining notes are on the crystal's structure and ground state.", "r²SCAN puts grey tin, the reference for Sn, about 0.1 eV per atom too far below white tin, the metal (against the real difference in Mehl et al., arXiv:2010.07168). So a metal's formation energy can be about 0.1 eV too high for each Sn atom, as our fit to measured intermetallics also finds, with a wide scatter. That changes its energy above the hull only where elemental Sn is a competing phase."], "caution": "The crystal's structure or ground state is in some doubt; see the notes after the results.", "values": {"filled_shells": {"Y 4d": {"electrons_per_atom": 2.5, "centre_eV": -2.72, "lower_mark_eV": -7.2, "upper_mark_eV": -0.5}, "Zn 3d": {"electrons_per_atom": 10.0, "centre_eV": -7.56, "lower_mark_eV": -7.8, "upper_mark_eV": -7.3}, "Sn 5s": {"electrons_per_atom": 1.5, "centre_eV": -7.48, "lower_mark_eV": -9.8, "upper_mark_eV": -2.8}, "Sn 5p": {"electrons_per_atom": 2.8, "centre_eV": -3.13, "lower_mark_eV": -7.2, "upper_mark_eV": -0.8}}, "states_at_the_fermi_level_per_eV_per_atom": 0.47, "mean_states_per_eV_per_atom_in_ranges_from_the_fermi_level": {"−1.5 to 0 eV": 0.39, "−0.3 to 0 eV": 0.42, "0 to 0.3 eV": 0.44, "0 to 1.5 eV": 0.44}, "shares_at_the_fermi_level_percent": {"Sn 5p": 42, "Y 4d": 32, "Sn 5s": 8, "the rest": 18}, "states_at_the_fermi_level_per_eV_per_atom_of_its_element": {"Y 4d": 0.59, "Zn 3d": 0.007, "Sn 5s": 0.076, "Sn 5p": 0.39}}, "structure": {"cell": {"a": 4.589, "c": 4.395}, "sites": [["Y", "1a", 0, 0, 0], ["Zn", "1c", 0.5, 0.5, 0], ["Sn", "2e", 0, 0.5, 0.5]], "relaxed_in": "r²SCAN", "starting_structure": "a calculated one from the Alexandria database"}, "ground_state": {"method": "r²SCAN", "program": "our DFT code", "energy_above_hull_meV_per_atom": 106, "magnetic_order": "none"}, "notes_on_the_results": {"notes": ["Within 1.5 eV of the Fermi level the density of states, per eV and atom and averaged over about 0.1 eV, is highest (0.49) at −0.05 eV. Within 1.5 eV of the Fermi level it is lowest (0.31) at −0.35 eV.", "The remaining notes are on the crystal's structure and ground state.", "Another structure of this formula, one from the Materials Project in space group P4/nmm, lies 74 meV per atom below the crystal."]}, "run_times": {"this_property": ["Our DFT code, r²SCAN single point with density of states (4 atoms, 8×8×8 k-mesh, 2,940-point k-mesh for the density of states): 33 s on 4 vCPUs (Intel Xeon)."]}}